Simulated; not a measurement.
{"step": "Ru(cymene)(chd)* → Ru(chd)* + cymene*", "covered_by": "CO*, 9 in the cell, or 5.7 a nm²", "abbreviations": {"cymene": "p-cymene, C10H14", "chd": "1,3-cyclohexadiene, C6H8"}, "face": "Ru(0001)", "about": "Part of a network of reactions for the thermal atomic layer deposition of Ru on itself. The slab was cut from the crystal at rev-vdW-DF2's lattice (a = 2.711, c = 4.276 Å), and is 6.4 Å thick, with its lowest 50% of atoms held. In rev-vdW-DF2's tests of this slab with Cl, CO and an adatom, a finer k-mesh than the energies' moved an energy of adsorption by up to 0.01 eV (0.5%), a wider cell (where the site was the same) by 0.01 eV (0.6%), and more held layers by 0.07 eV (3.3%), where the percentages are of those energies' mean size.", "method": "Plane-wave PAW DFT in our DFT code. rev-vdW-DF2 made the structures and vibrations, from starts that learned potentials proposed, and r²SCAN+rVV10, optB88-vdW and RPBE are single points on those structures. optB88-vdW is close kin to rev-vdW-DF2, so their agreement shows little. RPBE has no dispersion, so it binds large fragments too weakly, to the slab and to each other. A star marks what is adsorbed. Energies are electronic, with no zero-point energy unless they say so. PET-MAD ran with D3 dispersion. The slab is Ru100, with its lowest 50 atoms held, in a cell of 1.59 nm² by 27.5 Å, with a dipole correction. Its k-mesh is 2×2 shifted for structures and 3×3 shifted for energies, which are extrapolated from a Gaussian smearing of 0.2 eV. Each energy had a search for lower electronic states. rev-vdW-DF2's also tested for a magnet, and the other methods have spin only where it found one. In a bond or a structure the slab's atoms are marked (s) and the layer's (l), and z is from the slab's highest atom under the layer alone. Atoms count as bonded within 1.22 times the sum of their covalent radii plus 0.1 Å, and hollows of different stacking aren't told apart. Wavenumbers are with the slab held still, so by the reduced mass the stretch of a bond to one of its atoms is too low, by up to about half where that atom is much the lighter. The layer is held still too, so the stretch of a heavy atom's bond to one of its light atoms can be several times too low. The layer's copies are spectators, and whatever the equation names is added to them. Every structure has that same count, which stay whole on the slab but are arranged anew, and its energy is taken against the layer alone, as its own search arranged it, which needn't be the lowest way. What is added can squeeze the spectators into the rest of a small cell, which can cost more than on a wide face at this coverage. Only a metal atom that is added, bare or in a complex, may bond to spectators, and not if one of its ligands is their like. Any other bond to one counts as another species, and so as another step. Whether such a layer would form, or last at a process's temperature, isn't tested here. Each reactant and product is at its lowest found, in a cell of its own with the whole layer. But Ru(cymene)(chd)* was sought by landing the free molecule, so a lower form may lie behind a barrier. A path may pass through such a form, and the values still count from the given one.", "the_layer_alone_in_rev-vdW-DF2": {"copies_by_their_bonds": {"C to 1 Ru": 8, "C to 3 Ru": 1}}, "search": "The learned potential PET-MAD began 64 scans, tried tops in 192 further arrangements of the spectators, and refined the lowest. DFT tried 1 of its lowest paths, and a lower one may exist. Moves between sites, of the spectators too, are taken to be faster than the step.", "known_errors": ["Against 15 barriers of small molecules on Ru, Rh, Ir and NiAl, derived from measurements (three are those of functionals that match molecular beams, one of them RPBE), the mean absolute error was 0.41 eV (46% of the mean size) in rev-vdW-DF2, 0.50 (55%) in r²SCAN+rVV10, 0.35 (39%) in optB88-vdW and 0.16 (18%) in RPBE. On average rev-vdW-DF2 put the 7 from the gas 0.56 eV (77%) too low, the 5 splittings on the surface 0.29 eV (31%) too low and the 3 recombinations 0.28 eV (22%) too high. In rev-vdW-DF2, 29 differences between them of over 0.2 eV (0.87 on average) were 58% off, and 86% had the right sign. So rev-vdW-DF2 missed our pass mark (0.2 eV and 25%, with differences under 50% off and 85% right in sign). RPBE met it. Trends between faces are barely tested. No measured case had a halogen, a precursor or a large ligand, or was on Mo or a silicide.", "In all 26 whole reactions that were checked against tabulated enthalpies (of metal halides, carbonyls and RuO₄), all four methods put the way from the gaseous precursor to the film too far uphill, by a mean 1.6 to 1.9 eV a molecule (47% to 57% of the mean size). Their spread doesn't show this error, and how it's shared among the steps is unknown.", "That check is of clean faces. Among spectators only two values were checked, water's binding among O on Ru and CO's barrier to burning among O on Rh (with 0.44 of a layer, against the measured 0.5), and the mean absolute error was 0.18 eV (20% of the mean size) in rev-vdW-DF2, 0.33 (37%) in r²SCAN+rVV10, 0.18 (21%) in optB88-vdW and 0.27 (30%) in RPBE. These are too few for a pass.", "A lower arrangement may exist. A fragment that is no step's reactant has seldom had such a start.", "Of 161 random states and tops on covered faces, a search twice as long from another seed found one lower by over 0.1 eV for 29 (18%), by 1.12 eV at most, and only a higher one for 25. It found one for 1 of the 2 that had none.", "In 14 random cases with no spin in the narrower cells, VASP's r²SCAN+rVV10 gave the saddles' heights over their two ends within 0.008 eV of this program's on average (1.0% of their mean size), and 0.04 eV at worst."], "outcome": "On the lowest proposed path DFT couldn't converge this step's saddle, so the barrier is only an estimate, which may be too high or too low. The top is no stationary point: DFT relaxed it with its reacting coordinates held where PET-MAD's path was highest, and with springs on any other bond within the adsorbate that was about to part. Its distances from the slab were held too, as a first relaxation slid away from that point or was otherwise unsound. ", "in_rev-vdW-DF2": {"apart": {"Ru(cymene)(chd)*": "C to 1 Ru (×4)"}, "at_the_top": {"bonds_to_the_slab_Å": {"C6–Ru(s)": [2.16], "C9–Ru(s)": [2.24], "C22–Ru(s)": [2.4], "C24–Ru(s)": [2.41]}, "own_bonds_Å": {"C2–C6": 1.5, "C6–C7": 1.45, "C7–C9": 1.44, "C9–C11": 1.45, "C11–C12": 1.52, "C12–C14": 1.52, "C12–C18": 1.54, "Ru1–C22": 2.25, "C11–C22": 1.43, "C6–C24": 1.45, "C22–C24": 1.47, "Ru1–C26": 2.15, "Ru1–C28": 2.09, "C26–C28": 1.43, "Ru1–C30": 2.08, "C28–C30": 1.45, "C30–C32": 1.52, "C32–C35": 1.54, "Ru1–C38": 2.11, "C26–C38": 1.45, "C35–C38": 1.52}, "bader_charge_e": 0.29, "bader_charges_e": {"Ru1": 0.54, "C2": 0.02, "C6": -0.07, "C7": -0.12, "C9": -0.11, "C11": -0.07, "C12": 0.06, "C14": -0.0, "C18": 0.02, "C22": -0.24, "C24": -0.14, "C26": -0.1, "C28": -0.1, "C30": -0.07, "C32": 0.05, "C35": 0.05, "C38": -0.07}, "work_function_eV": {"the_layer_alone": 6.2, "with_it": 4.76}, "moment_of_the_cell_μB": 0.54, "wavenumbers_cm-1": "6 21 61 67 73 77 87 97 103 113 131 141 170 206 215 219 239 250 264 272 334 344 365 390 411 416 429 436 446 487 504 530 567 571 594 615 652 731 760 770 788 799 817 829 838 842 856 862 886 894 921 932 942 960 980 990 990 997 1005 1035 1049 1070 1073 1078 1111 1111 1134 1156 1158 1203 1209 1233 1239 1265 1289 1291 1308 1319 1333 1352 1362 1363 1374 1376 1387 1391 1393 1396 1405 1425 1429 1431 1434 1442 1445 2580 2735 2766 2781 2877 2889 2914 2926 2938 2954 2988 3003 3003 3010 3036 3040 3047 3047 3059 3062 3079 3088", "to_the_nearest_spectators_Å": ["H8–O(l) 2.39", "H36–O(l) 2.46", "H3–O(l) 2.46"]}}, "notes": ["The clean face's top is no saddle.", "In RPBE the reactant lies above the free molecule at this structure, so barriers and rates from that state mean little there."], "doubts": ["The barrier to getting through the layer from the gas has no estimate here, and may be what limits this step."], "run_times": ["a search for a fragment's layers with the learned potential PET-MAD (162 atoms): 6,387 s on 16 vCPUs (Intel Xeon).", "anneals by molecular dynamics, and relaxations with a learned potential, and not DFT (118 atoms): 121 s on one shared H100.", "relaxations with a learned potential, and not DFT (118 atoms): 3 s on one shared H100.", "rev-vdW-DF2 relaxation of a slab in our DFT code, 4 runs (118 atoms): 277 to 931 s each on 16 vCPUs (AMD EPYC, Intel Xeon).", "rev-vdW-DF2 single point on a slab in our DFT code, with a search for lower electronic states, 3 runs (118 atoms): 133 to 1,641 s each on 16 vCPUs (AMD EPYC, Intel Xeon).", "a search for a fragment's poses with the learned potential PET-MAD (139 atoms): 688 s on 16 vCPUs (AMD EPYC).", "a search for a step's saddles with the learned potential PET-MAD, 2 runs (139 to 157 atoms): 3,392 to 14,274 s each on 16 vCPUs (AMD EPYC, Intel Xeon).", "a search for a fragment's poses among spectators with the learned potential PET-MAD (157 atoms): 1,141 s on 16 vCPUs (Intel Xeon).", "rev-vdW-DF2 search for a saddle and its ends in our DFT code, with the learned potential PET-MAD choosing the steps (157 atoms): 30,794 s on 16 vCPUs (Intel Xeon).", "r²SCAN+rVV10 single point on a slab in our DFT code, with a search for lower electronic states (118 atoms): 658 s on 16 vCPUs (Intel Xeon).", "optB88-vdW single point on a slab in our DFT code, with a search for lower electronic states (118 atoms): 309 s on 16 vCPUs (Intel Xeon).", "RPBE single point on a slab in our DFT code, with a search for lower electronic states (118 atoms): 111 s on 16 vCPUs (AMD EPYC).", "rev-vdW-DF2 relaxation of a held top in our DFT code, with the learned potential PET-MAD choosing the steps (157 atoms): 1,487 s on 16 vCPUs (Intel Xeon).", "rev-vdW-DF2 single point on a slab in our DFT code, with a search for lower electronic states (157 atoms): 539 s on 32 vCPUs (Intel Xeon).", "r²SCAN+rVV10 single point on a slab in our DFT code, with a search for lower electronic states (157 atoms): 796 s on 32 vCPUs (Intel Xeon).", "optB88-vdW single point on a slab in our DFT code, with a search for lower electronic states (157 atoms): 365 s on 32 vCPUs (AMD EPYC).", "RPBE single point on a slab in our DFT code, with a search for lower electronic states (157 atoms): 421 s on 32 vCPUs (Intel Xeon).", "rev-vdW-DF2 force constants of an adsorbate by finite differences in our DFT code, 7 runs (157 atoms): 2,845 to 4,093 s each on 16 vCPUs (Intel Xeon)."]}